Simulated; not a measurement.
{"formula": "La3Au3In8", "space_group": "C2/m", "property": "electric field gradients and quadrupole couplings", "method": {"name": "r²SCAN", "program": "dft", "known_error": "These runs use's own PAW data, which differ from the ground state's."}, "notes": ["The gradients are for atoms at rest. Vzz is the tensor's principal value of largest size. A coupling is the size of eQVzz/h, for the isotope's tabulated quadrupole moment Q (Stone, IAEA, INDC(NDS)-0833, 2021). A site's number counts its element's sites in the structure's order.", "Spin–orbit coupling is left out, which can move the gradients at and beside Au and In. In our tests it moved some heavy elements' by next to nothing, and Bi's in Bi₂Se₃ by over half."], "caution": "Some of these results are doubtful; see the notes after them.", "values": {"sites": {"La1": {"Vzz_1e21_V_per_m2": 6.22, "asymmetry": 0.68, "isotope": "139La", "quadrupole_coupling_size_MHz": 31.0, "highest_NQR_line_MHz": 6.31}, "La2": {"Vzz_1e21_V_per_m2": 4.98, "asymmetry": 0.49, "isotope": "139La", "quadrupole_coupling_size_MHz": 24.8, "highest_NQR_line_MHz": 5.18}, "Au1": {"Vzz_1e21_V_per_m2": -8.78, "asymmetry": 0.52, "Vzz_axis": "at 67° to its shortest bond (to In)", "isotope": "197Au", "quadrupole_coupling_size_MHz": 116, "highest_NQR_line_MHz": 60.6}, "Au2": {"Vzz_1e21_V_per_m2": -5.59, "asymmetry": 0.99, "isotope": "197Au", "quadrupole_coupling_size_MHz": 73.9, "highest_NQR_line_MHz": 42.6}, "In1": {"Vzz_1e21_V_per_m2": -11.3, "asymmetry": 0.32, "isotope": "115In", "quadrupole_coupling_size_MHz": 210, "highest_NQR_line_MHz": 34.7}, "In2": {"Vzz_1e21_V_per_m2": 12.4, "asymmetry": 0.81, "isotope": "115In", "quadrupole_coupling_size_MHz": 231, "highest_NQR_line_MHz": 36.3}, "In3": {"Vzz_1e21_V_per_m2": 2.73, "asymmetry": 0.71, "isotope": "115In", "quadrupole_coupling_size_MHz": 51.0, "highest_NQR_line_MHz": 8.15}, "In4": {"Vzz_1e21_V_per_m2": -8.67, "asymmetry": 0.47, "isotope": "115In", "quadrupole_coupling_size_MHz": 162, "highest_NQR_line_MHz": 26.5}}}, "structure": {"cell": {"a": 17.296, "b": 4.775, "c": 10.512, "beta": 126.36}, "sites": [["La", "2a", 0, 0, 0], ["La", "4i", 0.2996, 0, 0.3128], ["Au", "2c", 0, 0, 0.5], ["Au", "4i", 0.348, 0, 0.7053], ["In", "4i", 0.1446, 0, 0.859], ["In", "4i", 0.1485, 0, 0.4285], ["In", "4i", 0.3455, 0, 0.962], ["In", "4i", 0.4979, 0, 0.3155]], "relaxed_in": "r²SCAN", "starting_structure": "a calculated one from the Alexandria database"}, "ground_state": {"method": "r²SCAN", "program": "dft", "energy_above_hull_meV_per_atom": 46, "magnetic_order": "none"}, "notes_on_the_results": {"notes": ["By Löwdin's projections in the DFT code, Au1's d orbitals hold 9.65 electrons, and dxy + dx²−y² − (dxz + dyz)/2 − dz² is −0.01, with z along the axis of Vzz; Au2's d orbitals hold 9.59 electrons, and dxy + dx²−y² − (dxz + dyz)/2 − dz² is +0.02, with z along the axis of Vzz. These counts move charge from anions to cations, so they compare only between sites with like neighbours, and to about 0.03 electron. A positive imbalance makes Vzz more positive, but uneven p orbitals, which aren't counted, often outweigh it.", "The gradient at Au1 and Au2 is less sure than the known error says. Those of linear gold(I) were 11 to 38% too small, and those of square-planar gold(III) up to 1.9 mm/s off, most of all where the measured one is near zero.", "At La1, La2, In1, In2, In3 and In4, a coarser mesh of k-points may change the gradient by up to a quarter, or by 0.04 × 10²¹ V/m² where it is small.", "Where the asymmetry is near 1, Vzz's sign and axis say little."]}, "run_times": {"this_property": ["r²SCAN single point with electric field gradients (14 atoms, 648 k-points): 87 s on 16 vCPUs (Intel Xeon).", "r²SCAN single point with electric field gradients on a coarser k-mesh as a check (14 atoms, 288 k-points): 3.0 min on 4 vCPUs (Intel Xeon).", "r²SCAN single point (14 atoms, 288 k-points): 27 s on 16 vCPUs (AMD EPYC).", "Together these used 42 vCPU-minutes."]}}